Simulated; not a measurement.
{"formula": "Y3Sb2S", "space_group": "Immm", "property": "orbital make-up of the electronic states", "method": {"name": "r²SCAN+rVV10, with Löwdin's projections of the states", "program": "our DFT code", "known_error": "In our tests on 61 crystals, our DFT code and VASP agreed within 0.05 eV on a centre and 1 point on a share nine times in ten, but another choice of orbitals often changes a share by 10 to 60% of itself, and typically moves a centre by 0.1 eV, or by 0.3 for an early metal's d and 0.7 for a metal's p."}, "notes": ["Our DFT code projects the states on free atoms' orbitals, made orthogonal by Löwdin's method, and our own script averages over energy, so counts and shares are approximate.", "A shell's centre is the mean energy of the middle 80% of its filled states, over all its element's atoms, and its marks are the means around their 10% and 90% points. Its count includes its share of the bonds, so a formally empty shell has one too.", "Energies are from the Fermi level, and states are counted down to −17 eV. A shell may have gaps between its marks, so its centre is a mean and needn't be a level. Weight in a distant band can pull a mark far out, and the centre too.", "Densities of states are of both spins, and are converged to about 5%, except beside narrow peaks and in dips. Those at the Fermi level are averaged over about 0.1 eV, so beside a steep edge they take in its tail.", "The rest of the states lies in shells that aren't named, such as most elements' outer s, or in no orbital, as between the atoms. Most metals' empty p shells aren't projected on, so their neighbours' counts and shares take in part of that weight.", "The d shell of Y is wide enough to take in part of the neighbours' states, so its weight in the filled states and at the Fermi level can be too high.", "These states are calculated without spin–orbit coupling, which would split Sb 5p."], "values": {"filled_shells": {"Y 4d": {"electrons_per_atom": 2.0, "centre_eV": null, "lower_mark_eV": null, "upper_mark_eV": -0.8}, "Sb 5s": {"electrons_per_atom": 1.5, "centre_eV": -9.86, "lower_mark_eV": -10.4, "upper_mark_eV": -8.9}, "Sb 5p": {"electrons_per_atom": 3.9, "centre_eV": -2.95, "lower_mark_eV": -4.4, "upper_mark_eV": -1.8}, "S 3p": {"electrons_per_atom": 4.7, "centre_eV": -5.03, "lower_mark_eV": -5.6, "upper_mark_eV": -3.7}}, "states_at_the_fermi_level_per_eV_per_atom": 0.29, "mean_states_per_eV_per_atom_in_ranges_from_the_fermi_level": {"−1.5 to 0 eV": 0.15, "−0.3 to 0 eV": 0.24, "0 to 0.3 eV": 0.33, "0 to 1.5 eV": 0.54}, "shares_at_the_fermi_level_percent": {"Y 4d": 80, "Sb 5p": 11, "S 3p": 2, "the rest": 6}, "states_at_the_fermi_level_per_eV_per_atom_of_its_element": {"Y 4d": 0.46, "Sb 5s": 0.003, "Sb 5p": 0.098, "S 3p": 0.042}}, "structure": {"cell": {"a": 4.205, "b": 6.013, "c": 12.668}, "sites": [["Y", "2a", 0, 0, 0], ["Y", "4i", 0, 0, 0.3457], ["Sb", "4j", 0.5, 0, 0.1708], ["S", "2d", 0.5, 0, 0.5]], "relaxed_in": "r²SCAN+rVV10", "starting_structure": "a calculated one from the Alexandria database"}, "ground_state": {"method": "r²SCAN+rVV10", "program": "our DFT code", "energy_above_hull_meV_per_atom": 41, "magnetic_order": "none"}, "notes_on_the_results": {"notes": ["Part of Y 4d lies far down, among the s bands, which pull its lower mark down to −8.7 eV, and can pull its centre too, which comes out at −3.43 eV, so neither is given as a value.", "Within 1.5 eV of the Fermi level the density of states, per eV and atom and averaged over about 0.1 eV, is highest (0.86) at the upper end of that range. Within 1.5 eV of the Fermi level it is lowest (0.089) at −1.15 eV."]}, "run_times": {"this_property": ["Our DFT code, r²SCAN+rVV10 single point with density of states (6 atoms, 9×9×9 k-mesh, 17×17×17 k-mesh for the density of states): 18 s on 16 vCPUs (AMD EPYC)."]}}